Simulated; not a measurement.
{"formula": "SrSiF", "space_group": "R-3m", "property": "Bader charges", "method": {"name": "r²SCAN, with Bader's analysis of the density", "program": "our DFT code", "known_error": "In our tests on over 100 crystals, our DFT code's and VASP's mean charges of an element differed by 0.01 e in the median, and by about 0.3 e at most, in perchlorates, where our DFT code's match a calculation with all the electrons."}, "notes": ["A Bader charge is not an oxidation state: in a salt it's usually smaller, and in an alloy it also counts how the atoms share the space.", "Our own script averages the atoms' charges, and gives any maximum of the density on a bond between two like atoms of a non-metal or metalloid to those atoms.", "The remaining notes are on the crystal's structure and ground state.", "The gap in r²SCAN is typically 20 to 30% too narrow, by our tests."], "structure": {"cell": {"a": 3.979, "c": 27.157}, "sites": [["Sr", "6c", 0, 0, 0.2303], ["Si", "6c", 0, 0, 0.3509], ["F", "6c", 0, 0, 0.136]], "relaxed_in": "r²SCAN", "starting_structure": "a calculated one from the Alexandria database"}, "values": {"mean_charges_e": {"Sr": 1.55, "Si": -0.67, "F": -0.88}, "mean_basin_volumes_Å3": {"Sr": 18.2, "Si": 27.8, "F": 16.1}}, "ground_state": {"method": "r²SCAN", "program": "our DFT code", "energy_above_hull_meV_per_atom": 56, "magnetic_order": "none"}, "run_times": {"this_property": ["Our DFT code, r²SCAN single point with Bader charges (6 atoms, 392 k-points): 5 s on 4 vCPUs (AMD EPYC)."]}}